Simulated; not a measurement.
{"formula": "SrCaAl2", "space_group": "Cmcm", "property": "Bader charges", "method": {"name": "r²SCAN, with Bader's analysis of the density", "program": "our DFT code", "known_error": "In our tests on over 100 crystals, our DFT code's and VASP's mean charges of an element differed by 0.01 e in the median, and by about 0.3 e at most, in perchlorates, where our DFT code's match a calculation with all the electrons."}, "notes": ["A Bader charge is not an oxidation state: in a salt it's usually smaller, and in an alloy it also counts how the atoms share the space.", "Our own script averages the atoms' charges, and gives any maximum of the density on a bond between two like atoms of a non-metal or metalloid to those atoms.", "Electrons between the atoms, as in an electride, count as an atom's unless the density has a maximum there."], "structure": {"cell": {"a": 4.467, "b": 16.261, "c": 7.668}, "sites": [["Sr", "4c", 0, 0.1058, 0.25], ["Ca", "4c", 0, 0.3748, 0.25], ["Al", "8f", 0, 0.2505, 0.5831]], "relaxed_in": "r²SCAN", "starting_structure": "a calculated one from the Alexandria database"}, "values": {"mean_charges_e": {"Sr": 1.18, "Ca": 0.76, "Al": -0.97}, "mean_basin_volumes_Å3": {"Sr": 30.9, "Ca": 38.2, "Al": 35.0}}, "ground_state": {"method": "r²SCAN", "program": "our DFT code", "energy_above_hull_meV_per_atom": 60, "magnetic_order": "none"}, "run_times": {"this_property": ["Our DFT code, r²SCAN single point with Bader charges (8 atoms, 360 k-points): 27 s on 4 vCPUs (Intel Xeon)."]}}